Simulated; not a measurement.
{"series": "Capture at the levels of V_Si in orthorhombic Si₂N₂O", "what_changes": "the charge", "about": "These values are gathered from the members' own records, and the series may have further members that aren't given here. A pair of members is compared in the methods that have both. The methods disagree on it if two put it in opposite orders, each by more than any stated margin, and it's otherwise too close to tell if one is within that margin. Signs are counted likewise. A percentage is null where the mean size is within the margin. Agreement between methods doesn't show that they're right.", "quantities": [{"quantity": "the level above the valence band, in eV", "methods_and_checks": ["DFT, in supercells of 120 to 224 sites, with the screened hybrid HSE06, r²SCAN with 1/ε∞ of exact exchange (DD-r²SCAN), the middle-range hybrid HISS and plain r²SCAN. Each has its own band edges and its own curves, along the line between the two charges' minima. A small v is a vacancy. HSE06's levels passed their lab check, missing 55 measured ones, mostly in Si, Ge and GaN, by 0.13 eV on average (10% of the gap), while HISS's and r²SCAN's failed it. HSE06's differences within a host missed by 0.14 eV, nearly their own mean size, its only three in oxides were about 0.4 eV too shallow, and no gate oxide or silicon nitride was checked."], "members": [{"member": "(+1/0)", "DD-r²SCAN": 2.07, "HISS": 1.66, "r²SCAN": 1.39}, {"member": "(0/-1)", "HSE06": 3.29, "DD-r²SCAN": 3.75, "HISS": 3.43, "r²SCAN": 2.93}, {"member": "(-1/-2)", "note": "It's outside the gap in r²SCAN.", "HSE06": 6.24, "DD-r²SCAN": 6.97, "HISS": 6.66, "r²SCAN": 5.65}]}, {"quantity": "the mean of the two charges' relaxation energies, in eV", "methods_and_checks": ["DFT, in supercells of 120 to 224 sites, with the screened hybrid HSE06, r²SCAN with 1/ε∞ of exact exchange (DD-r²SCAN), the middle-range hybrid HISS and plain r²SCAN. Each has its own band edges and its own curves, along the line between the two charges' minima. A small v is a vacancy. These missed their lab check: 20 in HSE06, mostly in GaN, were too large by 0.17 eV on average (53% of their mean), as an offset and not a factor, though changes within a host were good to 28%."], "members": [{"member": "(+1/0)", "HSE06": 0.9, "DD-r²SCAN": 0.97, "HISS": 0.98, "r²SCAN": 0.82}, {"member": "(0/-1)", "HSE06": 0.94, "DD-r²SCAN": 1.02, "r²SCAN": 0.86}, {"member": "(-1/-2)", "HSE06": 1.05, "DD-r²SCAN": 1.18, "HISS": 1.17, "r²SCAN": 0.98}]}, {"quantity": "the classical barrier to capturing an electron, in eV, where the level is in the gap and the curves give one under 2.5", "methods_and_checks": ["DFT, in supercells of 120 to 224 sites, with the screened hybrid HSE06, r²SCAN with 1/ε∞ of exact exchange (DD-r²SCAN), the middle-range hybrid HISS and plain r²SCAN. Each has its own band edges and its own curves, along the line between the two charges' minima. A small v is a vacancy. These missed their lab check: half of 16 in HSE06 were 0.12 to 2.3 eV where the measured activation energy is under 0.09, so a high one doesn't show that the real capture is slow."], "members": [{"member": "(+1/0)", "note": "HSE06's is over 2.5."}, {"member": "(0/-1)"}, {"member": "(-1/-2)", "DD-r²SCAN": 0.0, "HISS": 0.03}]}, {"quantity": "the classical barrier to capturing a hole, in eV, where the level is in the gap and the curves give one under 2.5", "methods_and_checks": ["DFT, in supercells of 120 to 224 sites, with the screened hybrid HSE06, r²SCAN with 1/ε∞ of exact exchange (DD-r²SCAN), the middle-range hybrid HISS and plain r²SCAN. Each has its own band edges and its own curves, along the line between the two charges' minima. A small v is a vacancy. These missed their lab check: half of 16 in HSE06 were 0.12 to 2.3 eV where the measured activation energy is under 0.09, so a high one doesn't show that the real capture is slow."], "members": [{"member": "(+1/0)"}, {"member": "(0/-1)"}, {"member": "(-1/-2)", "note": "HSE06's is over 2.5."}]}]}